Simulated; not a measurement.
{"formula": "CsK2GaSb2", "space_group": "Ibam", "property": "electric field gradients and quadrupole couplings", "method": {"name": "r²SCAN+rVV10", "program": "dft", "known_error": "In our tests on 74 crystals, 83 quadrupole couplings of various elements lay typically 10% from the measured ones, and within 25% four times in five, though small ones can be far off."}, "notes": ["The gradients are for atoms at rest. Vzz is the tensor's principal value of largest size. A coupling is the size of eQVzz/h, for the isotope's tabulated quadrupole moment Q (Stone, IAEA, INDC(NDS)-0833, 2021).", "Spin–orbit coupling is left out, which can move the gradients at and beside Sb. In our tests it moved some heavy elements' by next to nothing, and Bi's in Bi₂Se₃ by over half.", "The remaining notes are on the crystal's structure and ground state.", "Without spin–orbit coupling, a narrow gap in r²SCAN+rVV10 of a compound of Sb, Te, Hg or Tl can be too wide as well as too narrow."], "caution": "Some of these results are doubtful; see the notes after them.", "values": {"sites": {"Cs": {"Vzz_1e21_V_per_m2": -14.9, "asymmetry": 0.05, "isotope": "133Cs", "quadrupole_coupling_size_MHz": 1.24, "highest_NQR_line_MHz": 0.266}, "K": {"Vzz_1e21_V_per_m2": -2.65, "asymmetry": 0.23, "isotope": "39K", "quadrupole_coupling_size_MHz": 3.87, "highest_NQR_line_MHz": 1.95}, "Ga": {"Vzz_1e21_V_per_m2": 0.97, "asymmetry": 0.85, "isotope": "69Ga", "quadrupole_coupling_size_MHz": 4.02, "highest_NQR_line_MHz": 2.24}, "Sb": {"Vzz_1e21_V_per_m2": -22.9, "asymmetry": 0.64, "Vzz_axis": "at 89° to its shortest bond (to Ga)", "isotope": "121Sb", "quadrupole_coupling_size_MHz": 300, "highest_NQR_line_MHz": 84.3}}}, "structure": {"cell": {"a": 9.43, "b": 13.773, "c": 7.333}, "sites": [["Cs", "4a", 0, 0, 0.25], ["K", "8j", 0.1734, 0.3248, 0], ["Ga", "4b", 0.5, 0, 0.25], ["Sb", "8j", 0.1682, 0.595, 0]], "relaxed_in": "r²SCAN+rVV10", "starting_structure": "a calculated one from the Open Quantum Materials Database"}, "ground_state": {"method": "r²SCAN+rVV10", "program": "dft", "energy_above_hull_meV_per_atom": 43, "magnetic_order": "none"}, "notes_on_the_results": {"notes": ["By Löwdin's projections, Sb's p orbital along the axis of Vzz holds 1.56 electrons, and the two across it 1.22 each on average. These counts move charge from anions to cations, so they compare only between sites with like neighbours, and to about 0.03 electron. In our tests such counts followed large changes of a gradient, but not always those of about 10%.", "Where the asymmetry is near 1, Vzz's sign and axis say little."]}, "run_times": {"this_property": ["r²SCAN+rVV10 single point with electric field gradients (12 atoms, 75 k-points): 19 s on 4 vCPUs (AMD EPYC).", "r²SCAN+rVV10 single point (12 atoms, 75 k-points): 28 s on 4 vCPUs (AMD EPYC).", "Together these used 3.1 vCPU-minutes."]}}